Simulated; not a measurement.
{"formula": "Sr8La3Ru3O21", "space_group": "P1", "property": "electric field gradients and quadrupole couplings", "method": {"name": "r²SCAN", "program": "dft", "known_error": "In our tests on 74 crystals, none a known magnet or with a U, 83 quadrupole couplings lay typically 10% from the measured ones, but small ones can be far off, and in four salts with nearly degenerate d orbitals Fe's Mössbauer splittings were mostly 1.6 to 3 times too large."}, "notes": ["The gradients are for atoms at rest. Vzz is the tensor's principal value of largest size. A coupling is the size of eQVzz/h, for the isotope's tabulated quadrupole moment Q (Stone, IAEA, INDC(NDS)-0833, 2021). A site's number counts its element's sites in the structure's order.", "The gradients are those of the magnetic state, whose order, uneven filling of the orbitals or slight distortion can give a site a gradient or an asymmetry that the structure's symmetry forbids. Where it makes a site's atoms differ, the largest is given. An NQR line leaves out the hyperfine field of that order, which would split it.", "The remaining notes are on the crystal's structure and ground state.", "r²SCAN can choose the wrong magnetic order, or give one to a crystal that really has none."], "caution": "Some of these results are doubtful; see the notes after them.", "values": {"sites": {"Sr1": {"Vzz_1e21_V_per_m2": -8.03, "asymmetry": 0.72, "isotope": "87Sr", "quadrupole_coupling_size_MHz": 59.2, "highest_NQR_line_MHz": 9.44}, "Sr2": {"Vzz_1e21_V_per_m2": -8.87, "asymmetry": 0.09, "isotope": "87Sr", "quadrupole_coupling_size_MHz": 65.4, "highest_NQR_line_MHz": 10.9}, "Sr3": {"Vzz_1e21_V_per_m2": -5.97, "asymmetry": 0.56, "isotope": "87Sr", "quadrupole_coupling_size_MHz": 44.0, "highest_NQR_line_MHz": 7.14}, "Sr4": {"Vzz_1e21_V_per_m2": -11.8, "asymmetry": 0.43, "isotope": "87Sr", "quadrupole_coupling_size_MHz": 86.9, "highest_NQR_line_MHz": 14.3}, "Sr5": {"Vzz_1e21_V_per_m2": -9.38, "asymmetry": 0.27, "isotope": "87Sr", "quadrupole_coupling_size_MHz": 69.2, "highest_NQR_line_MHz": 11.5}, "Sr6": {"Vzz_1e21_V_per_m2": 10.0, "asymmetry": 0.19, "isotope": "87Sr", "quadrupole_coupling_size_MHz": 74.1, "highest_NQR_line_MHz": 12.3}, "Sr7": {"Vzz_1e21_V_per_m2": -5.95, "asymmetry": 0.53, "isotope": "87Sr", "quadrupole_coupling_size_MHz": 43.9, "highest_NQR_line_MHz": 7.14}, "Sr8": {"Vzz_1e21_V_per_m2": -13.0, "asymmetry": 0.35, "isotope": "87Sr", "quadrupole_coupling_size_MHz": 95.6, "highest_NQR_line_MHz": 15.8}, "La1": {"Vzz_1e21_V_per_m2": -21.3, "asymmetry": 0.27, "Vzz_axis": "at 82° to its shortest bond (to O)", "isotope": "139La", "quadrupole_coupling_size_MHz": 106, "highest_NQR_line_MHz": 22.6}, "La2": {"Vzz_1e21_V_per_m2": -23.4, "asymmetry": 0.19, "Vzz_axis": "towards a neighbouring O", "isotope": "139La", "quadrupole_coupling_size_MHz": 117, "highest_NQR_line_MHz": 24.9}, "La3": {"Vzz_1e21_V_per_m2": -23.6, "asymmetry": 0.3, "Vzz_axis": "towards a neighbouring O", "isotope": "139La", "quadrupole_coupling_size_MHz": 117, "highest_NQR_line_MHz": 24.9}, "Ru1": {"Vzz_1e21_V_per_m2": -4.21, "asymmetry": 0.19, "isotope": "101Ru", "quadrupole_coupling_size_MHz": 46.8, "highest_NQR_line_MHz": 13.9}, "Ru2": {"Vzz_1e21_V_per_m2": -3.62, "asymmetry": 0.71, "isotope": "101Ru", "quadrupole_coupling_size_MHz": 40.2, "highest_NQR_line_MHz": 11.2}, "Ru3": {"Vzz_1e21_V_per_m2": -10.3, "asymmetry": 0.36, "isotope": "101Ru", "quadrupole_coupling_size_MHz": 115, "highest_NQR_line_MHz": 33.6}, "O1": {"Vzz_1e21_V_per_m2": -5.88, "asymmetry": 0.59, "isotope": "17O", "quadrupole_coupling_size_MHz": 3.64, "highest_NQR_line_MHz": 1.03}, "O2": {"Vzz_1e21_V_per_m2": 6.48, "asymmetry": 0.2, "isotope": "17O", "quadrupole_coupling_size_MHz": 4.01, "highest_NQR_line_MHz": 1.19}, "O3": {"Vzz_1e21_V_per_m2": 6.22, "asymmetry": 0.21, "isotope": "17O", "quadrupole_coupling_size_MHz": 3.85, "highest_NQR_line_MHz": 1.14}, "O4": {"Vzz_1e21_V_per_m2": -3.19, "asymmetry": 0.61, "isotope": "17O", "quadrupole_coupling_size_MHz": 1.98, "highest_NQR_line_MHz": 0.558}, "O5": {"Vzz_1e21_V_per_m2": 7.09, "asymmetry": 0.33, "isotope": "17O", "quadrupole_coupling_size_MHz": 4.39, "highest_NQR_line_MHz": 1.29}, "O6": {"Vzz_1e21_V_per_m2": 6.73, "asymmetry": 0.51, "isotope": "17O", "quadrupole_coupling_size_MHz": 4.16, "highest_NQR_line_MHz": 1.19}, "O7": {"Vzz_1e21_V_per_m2": 4.58, "asymmetry": 0.28, "isotope": "17O", "quadrupole_coupling_size_MHz": 2.83, "highest_NQR_line_MHz": 0.837}, "O8": {"Vzz_1e21_V_per_m2": 5.51, "asymmetry": 0.15, "isotope": "17O", "quadrupole_coupling_size_MHz": 3.41, "highest_NQR_line_MHz": 1.02}, "O9": {"Vzz_1e21_V_per_m2": 6.37, "asymmetry": 0.41, "isotope": "17O", "quadrupole_coupling_size_MHz": 3.95, "highest_NQR_line_MHz": 1.15}, "O10": {"Vzz_1e21_V_per_m2": 5.65, "asymmetry": 0.22, "isotope": "17O", "quadrupole_coupling_size_MHz": 3.5, "highest_NQR_line_MHz": 1.04}, "O11": {"Vzz_1e21_V_per_m2": 5.33, "asymmetry": 0.32, "isotope": "17O", "quadrupole_coupling_size_MHz": 3.3, "highest_NQR_line_MHz": 0.971}, "O12": {"Vzz_1e21_V_per_m2": 4.72, "asymmetry": 0.08, "isotope": "17O", "quadrupole_coupling_size_MHz": 2.92, "highest_NQR_line_MHz": 0.876}, "O13": {"Vzz_1e21_V_per_m2": 4.17, "asymmetry": 0.99, "isotope": "17O", "quadrupole_coupling_size_MHz": 2.58, "highest_NQR_line_MHz": 0.683}, "O14": {"Vzz_1e21_V_per_m2": 5.84, "asymmetry": 0.36, "isotope": "17O", "quadrupole_coupling_size_MHz": 3.62, "highest_NQR_line_MHz": 1.06}, "O15": {"Vzz_1e21_V_per_m2": -4.31, "asymmetry": 0.32, "isotope": "17O", "quadrupole_coupling_size_MHz": 2.67, "highest_NQR_line_MHz": 0.786}, "O16": {"Vzz_1e21_V_per_m2": 6.21, "asymmetry": 0.47, "isotope": "17O", "quadrupole_coupling_size_MHz": 3.84, "highest_NQR_line_MHz": 1.11}, "O17": {"Vzz_1e21_V_per_m2": 5.08, "asymmetry": 0.28, "isotope": "17O", "quadrupole_coupling_size_MHz": 3.14, "highest_NQR_line_MHz": 0.929}, "O18": {"Vzz_1e21_V_per_m2": -6.43, "asymmetry": 0.92, "isotope": "17O", "quadrupole_coupling_size_MHz": 3.98, "highest_NQR_line_MHz": 1.07}, "O19": {"Vzz_1e21_V_per_m2": 5.82, "asymmetry": 0.16, "isotope": "17O", "quadrupole_coupling_size_MHz": 3.6, "highest_NQR_line_MHz": 1.08}, "O20": {"Vzz_1e21_V_per_m2": 5.65, "asymmetry": 0.35, "isotope": "17O", "quadrupole_coupling_size_MHz": 3.5, "highest_NQR_line_MHz": 1.02}, "O21": {"Vzz_1e21_V_per_m2": -5.0, "asymmetry": 0.31, "isotope": "17O", "quadrupole_coupling_size_MHz": 3.1, "highest_NQR_line_MHz": 0.912}}}, "structure": {"cell": {"a": 5.739, "b": 6.909, "c": 14.63, "alpha": 98.82, "beta": 89.89, "gamma": 114.1}, "sites": [["Sr", "1a", 0, 0, 0], ["Sr", "1a", 0.0322, 0.1119, 0.7248], ["Sr", "1a", 0.0613, 0.148, 0.4852], ["Sr", "1a", 0.3425, 0.6656, 0.6638], ["Sr", "1a", 0.3854, 0.7955, 0.1373], ["Sr", "1a", 0.4681, 0.9284, 0.8782], ["Sr", "1a", 0.6909, 0.4309, 0.0599], ["Sr", "1a", 0.7926, 0.5665, 0.5145], ["La", "1a", 0.1398, 0.2924, 0.2547], ["La", "1a", 0.4106, 0.8265, 0.3926], ["La", "1a", 0.714, 0.4677, 0.805], ["Ru", "1a", 0.2059, 0.459, 0.9367], ["Ru", "1a", 0.5419, 0.1233, 0.6008], ["Ru", "1a", 0.8901, 0.7854, 0.2643], ["O", "1a", 0.0918, 0.6752, 0.9789], ["O", "1a", 0.182, 0.5293, 0.8106], ["O", "1a", 0.1875, 0.905, 0.5832], ["O", "1a", 0.1931, 0.4655, 0.4083], ["O", "1a", 0.2109, 0.3931, 0.0624], ["O", "1a", 0.2517, 0.9888, 0.2748], ["O", "1a", 0.3033, 0.2326, 0.8826], ["O", "1a", 0.4406, 0.3568, 0.6436], ["O", "1a", 0.452, 0.0606, 0.0446], ["O", "1a", 0.5204, 0.1796, 0.476], ["O", "1a", 0.5235, 0.6034, 0.2515], ["O", "1a", 0.5497, 0.0737, 0.7277], ["O", "1a", 0.5615, 0.6516, 0.9576], ["O", "1a", 0.6491, 0.8878, 0.551], ["O", "1a", 0.7753, 0.7876, 0.7803], ["O", "1a", 0.8064, 0.0268, 0.3207], ["O", "1a", 0.8563, 0.2537, 0.915], ["O", "1a", 0.8683, 0.8804, 0.1506], ["O", "1a", 0.9023, 0.3413, 0.6192], ["O", "1a", 0.9336, 0.7617, 0.3877], ["O", "1a", 0.9667, 0.5529, 0.2154]], "relaxed_in": "r²SCAN", "starting_structure": "a calculated one from the Alexandria database"}, "ground_state": {"method": "r²SCAN", "program": "dft", "energy_above_hull_meV_per_atom": 33, "magnetic_order": "antiferromagnetic"}, "notes_on_the_results": {"notes": ["Where the asymmetry is near 1, Vzz's sign and axis say little.", "The remaining notes are on the crystal's structure and ground state.", "Without a U, the gap in r²SCAN of a compound with moments on an open d shell can be several times too narrow.", "The ground state leaves out spin–orbit coupling, which is strong on Ru, and can change or remove the moments, and with them the order and any gap."]}, "run_times": {"this_property": ["r²SCAN single point with electric field gradients (70 atoms, 120 k-points, spin-polarised): 12 min on 32 vCPUs (AMD EPYC)."]}}